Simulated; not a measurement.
{"formula": "LaBiO4", "space_group": "P2_1/c", "property": "band gap under pressure", "method": {"name": "r²SCAN, from cells of slightly less and more volume with the shape and atoms relaxed, at 0 K", "program": "dft", "known_error": "In our tests of r²SCAN on nine mostly stiff crystals without moments, the gap's dE/d ln V was on average 1.0 eV from the measured one and its dE/dP 7 meV per GPa, though a soft crystal's error per GPa can be many times that."}, "notes": ["The slopes leave out spin–orbit coupling, which can change them.", "The remaining notes are on the crystal's structure and ground state.", "The gap in r²SCAN is typically 20 to 30% too narrow, by our tests."], "structure": {"cell": {"a": 7.945, "b": 5.706, "c": 8.001, "beta": 99.07}, "sites": [["La", "4e", 0.1429, 0.2323, 0.3959], ["Bi", "4e", 0.3375, 0.7304, 0.191], ["O", "4e", 0.1169, 0.5146, 0.1681], ["O", "4e", 0.1631, 0.5036, 0.626], ["O", "4e", 0.3283, 0.6259, 0.9365], ["O", "4e", 0.4305, 0.0958, 0.8063]], "relaxed_in": "r²SCAN", "starting_structure": "a calculated one from the Alexandria database"}, "values": {"gap_slope_with_pressure_meV_per_GPa": 18.3, "gap_slope_with_log_volume_eV": -2.27, "least_direct_gap_slope_with_log_volume_eV": -2.24, "hydrostatic_bulk_modulus_GPa": 124}, "ground_state": {"method": "r²SCAN", "program": "dft", "energy_above_hull_meV_per_atom": 0, "band_gap_eV": 1.34, "band_gap_with_spin_orbit_eV": 1.36, "magnetic_order": "none"}, "notes_on_the_results": {"notes": ["With 2% less and more volume (steps of 0.02 in ln V), and the shape and atoms relaxed, the pressure changes by +2.59 and −2.36 GPa, which is a bulk modulus of 124 GPa. Each 1% of volume changes a by 0.44%, b by 0.27% and c by 0.32%, and the angles too.", "The r²SCAN gap changes by +47 meV when squeezed and by −44 meV when stretched, so dE/d ln V is −2.27 eV and dE/dP is 18.3 meV per GPa.", "The least direct gap changes by +46 meV when squeezed and by −43 meV when stretched, so its dE/d ln V is −2.24 eV and its dE/dP is 18.1 meV per GPa."]}, "run_times": {"this_property": ["r²SCAN relaxation in a fixed cell, 7 runs (24 atoms, 120 k-points): from 25 s to 85 s (both of those: 4 steps) on 16 vCPUs, summing to 4.6 min.", "r²SCAN single point with band energies, 3 runs (24 atoms, bands at 57 k-points): from 13 s (32 k-points) to 15 s (24 k-points) on 16 vCPUs (AMD EPYC), summing to 42 s.", "Together these used 85 vCPU-minutes."]}}